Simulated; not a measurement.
{"formula": "NaCaPO4", "space_group": "Cmcm", "property": "electric field gradients and quadrupole couplings", "method": {"name": "r²SCAN", "program": "dft", "known_error": "In our tests on 74 crystals, 83 quadrupole couplings of various elements lay typically 10% from the measured ones, and within 25% four times in five, though small ones can be far off."}, "notes": ["The gradients are for atoms at rest. Vzz is the tensor's principal value of largest size. A coupling is the size of eQVzz/h, for the isotope's tabulated quadrupole moment Q (Stone, IAEA, INDC(NDS)-0833, 2021). A site's number counts its element's sites in the structure's order.", "The remaining notes are on the crystal's structure and ground state.", "The gap in r²SCAN is typically 20 to 30% too narrow, by our tests."], "caution": "Some of these results are doubtful; see the notes after them.", "values": {"sites": {"Na": {"Vzz_1e21_V_per_m2": -1.38, "asymmetry": 0.6, "Vzz_axis": "along c", "isotope": "23Na", "quadrupole_coupling_size_MHz": 3.46, "highest_NQR_line_MHz": 1.83}, "Ca": {"Vzz_1e21_V_per_m2": -1.98, "asymmetry": 0.76, "isotope": "43Ca", "quadrupole_coupling_size_MHz": 1.95, "highest_NQR_line_MHz": 0.392}, "P": {"Vzz_1e21_V_per_m2": -1.36, "asymmetry": 0.85}, "O1": {"Vzz_1e21_V_per_m2": 8.32, "asymmetry": 0.13, "isotope": "17O", "quadrupole_coupling_size_MHz": 5.15, "highest_NQR_line_MHz": 1.54}, "O2": {"Vzz_1e21_V_per_m2": 8.39, "asymmetry": 0.08, "isotope": "17O", "quadrupole_coupling_size_MHz": 5.19, "highest_NQR_line_MHz": 1.55}}}, "structure": {"cell": {"a": 5.583, "b": 8.907, "c": 7.068}, "sites": [["Na", "4c", 0, 0.3157, 0.25], ["Ca", "4a", 0, 0, 0], ["P", "4c", 0, 0.6511, 0.25], ["O", "8f", 0, 0.2515, 0.5722], ["O", "8g", 0.2257, 0.5473, 0.25]], "relaxed_in": "r²SCAN", "starting_structure": "a calculated one from the Open Quantum Materials Database"}, "ground_state": {"method": "r²SCAN", "program": "dft", "energy_above_hull_meV_per_atom": 11, "magnetic_order": "none"}, "notes_on_the_results": {"notes": ["Where the asymmetry is near 1, Vzz's sign and axis say little.", "The remaining notes are on the crystal's structure and ground state.", "The crystal lies 11 meV per atom above another structure of this formula, one from the Materials Project in space group Pna2_1."]}, "run_times": {"this_property": ["r²SCAN single point with electric field gradients (14 atoms, 240 k-points): 13 s on 4 vCPUs (Intel Xeon)."]}}